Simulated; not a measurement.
{"formula": "Sc3Ni2RhSn3", "space_group": "P-62m", "property": "optical response and colour of a metal", "method": {"name": "r²SCAN", "program": "dft", "known_error": "In our tests on 21 metals, its reflectance near 633 nm missed the measured one by 4 percentage points in the median, but by 19 to 28 in copper, TiN and AuAl₂, and in an earlier test by 38 in VN."}, "notes": ["The spectrum is that of independent particles, without local fields or spin–orbit coupling. The free electrons' damping isn't calculated, but taken as 0.1 eV. The transitions between bands are smeared by 0.1 eV, and their lifetimes, which would smooth peaks and dips, are left out.", "A reflectance is a flat surface's at normal incidence, and the colour is that of its mirror reflection in daylight. They and ε are means over polarisations. The film is free-standing and has that mean ε, and the sunlight is AM1.5G. The sphere is far smaller than the wavelength, and a value for a range is a mean over photon energy. The dip is the lowest clear local minimum from 390 to 750 nm, and its place is only rough.", "The lowest plasmon is taken as the first energy at which ε₁ rises through zero with an ε₂ under 2, or under 5 if that zero is sharp. The strongest peak of energy loss can lie far higher. Over 8 eV ε₁ often grazes zero, so the plasmon can be many eV wide, and another zero could have counted. Its energy hasn't been tested against measurement."], "caution": "Some of these results are doubtful; see the notes after them.", "structure": {"cell": {"a": 7.312, "c": 3.507}, "sites": [["Sc", "3f", 0.3934, 0, 0], ["Ni", "2d", "1/3", "2/3", 0.5], ["Rh", "1a", 0, 0, 0], ["Sn", "3g", 0.719, 0, 0.5]], "relaxed_in": "r²SCAN", "starting_structure": "a calculated one from the Open Quantum Materials Database"}, "values": {"unscreened_plasma_energy_of_free_electrons_eV": 2.99, "least_unscreened_plasma_energy_over_polarisations_eV": 1.22, "polarisation_of_plasmon_and_onset": "along c", "lowest_plasmon_eV": 15.28, "interband_onset_eV": null, "reflectance_percent": {"450 nm": 46, "550 nm": 53, "633 nm": 51, "650 nm": 51}, "permittivity_at_633_nm": {"ε1": 14, "ε2": 26}, "dip_in_reflectance": {"wavelength_nm": 430, "reflectance_percent": 44}, "interband_ε2": {"0.5 eV": 2.1, "0.75 eV": 6.2, "1 eV": 19, "1.25 eV": 20, "1.5 eV": 21, "2 eV": 27, "3 eV": 15, "5 eV": 8.3}, "colour_CIELAB": {"L*": 78, "a*": -3, "b*": 5, "C*": 6}, "sunlight_absorbed_by_an_opaque_piece_percent": 48, "daylight_through_a_10_nm_film_percent": 19, "width_of_hyperbolic_range_eV": 0.45, "absorption_of_a_small_sphere_in_water_um2_per_um3": {"400 to 700 nm": 12, "700 to 1350 nm": 3.7}, "mean_interband_ε2_from_800_to_2500_nm": 14}, "ground_state": {"method": "r²SCAN", "program": "dft", "energy_above_hull_meV_per_atom": 15, "magnetic_order": "none"}, "notes_on_the_results": {"notes": ["The free electrons' plasma energy is 2.99 eV (1.2 across c and 4.9 along c). The plasmon is given for light polarised along c, where the crystal conducts best. That polarisation's ε₁ first rises through zero at 0.89 eV, but with an ε₂ of 8.9 that is too damped to count as a plasmon. The lowest zero that is sharp, or has little loss, is the plasmon at 15.28 eV.", "Up to 8 eV, the mean ε₂ of the transitions between bands has local peaks of 28 at 2.0 eV and 21 at 3.3 eV. For light polarised along c, the ε₂ of the transitions between bands is already over 1 at 0.3 eV, the lowest energy that is looked at, so no onset is given. A clear window, in which it stays under 1 just above the plasmon, is looked for only where the plasmon lies under 5 eV.", "At 633 nm, by axis, ε is 18 + 33i across c and 5.1 + 11i along c. Depending on the polarisation, it reflects 57% across c and 39% along c, a contrast of 18 points.", "Between 0.5 and 5 eV, a small sphere of it in water absorbs with its most prominent peak at 2.74 eV, where its cross-section for each volume is 17 μm² per μm³ and ε is 2.2 + 14i for the polarisation that absorbs most. By 5 eV that cross-section has risen further, to 65. The sphere's plasmon needs ε₁ near −3.5 and a small ε₂.", "From 0.36 eV to 0.81 eV the crystal is hyperbolic: ε₁ is negative for one polarisation and positive for another, and in both larger in size than ε₂. The loss matters least at 0.53 eV, where ε is 23 + 2.6i across c and −63 + 18i along c. Its lower end is set by the positive ε₁, and just beyond it ε is 9.4 + 10i across c. Its upper end is set by the negative ε₁, and just beyond it ε is −7.5 + 8.1i along c.", "Its free electrons move almost only along one direction. Such a metal often opens a gap by a Peierls distortion, which needs a larger cell or less symmetry than the relaxation allows."]}, "run_times": {"this_property": ["r²SCAN single point with independent-particle optics (9 atoms, 432 k-points, 144 bands, k·p interpolation between the k-points): 1.7 min on 4 vCPUs (Intel Xeon)."]}}